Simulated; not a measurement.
{"formula": "Ce2Cu5Zn2", "space_group": "R-3m", "property": "a calculation that gave no result", "of": {"calculation": "a calculation under pressure"}, "method": {"name": "a calculation under pressure, for the crystal as relaxed in r²SCAN", "program": "The DFT code for the ground state"}, "notes": ["The remaining notes are on the crystal's structure and ground state.", "r²SCAN leaves the 4f electron of trivalent Ce at the Fermi level, which can make an insulator a metal. A partly filled 4f shell has several states in r²SCAN, and a calculation can end in one that is up to 0.1 eV per atom above the lowest.", "r²SCAN can give a metal moments that are too large, or that the real one lacks, and can choose the wrong order."], "caution": "The crystal's structure or ground state is in some doubt; see the notes after the results.", "structure": {"cell": {"a": 5.217, "c": 37.738}, "sites": [["Ce", "6c", 0, 0, 0.3475], ["Ce", "6c", 0, 0, 0.4452], ["Cu", "6c", 0, 0, 0.1119], ["Cu", "6c", 0, 0, 0.2228], ["Cu", "18h", 0.1649, 0.8351, 0.9421], ["Zn", "3a", 0, 0, 0], ["Zn", "9d", 0.5, 0, 0.5]], "relaxed_in": "r²SCAN", "starting_structure": "a calculated one from the Materials Project"}, "ground_state": {"method": "r²SCAN", "program": "dft", "energy_above_hull_meV_per_atom": 32, "magnetic_order": "ferrimagnetic", "kind_of_order_is_decided_in_this_method": false}, "notes_on_the_results": {"notes": ["A strained cell's calculation didn't finish.", "The remaining notes are on the crystal's structure and ground state.", "The magnetic order is undecided, since the lowest states are too close to rank with confidence.", "The magnetic order is in doubt, since the runs that ranked the orders may have filled the orbitals differently.", "A distortion to a lower symmetry strains the crystal by up to 0.3% and shifts atoms by up to 0.02 Å, which is averaged out in the structure that is given."]}, "run_times": {"this_calculation": ["r²SCAN single point, with its SCF unconverged (36 atoms, 196 k-points, spin-polarised): 2.2 h on 16 vCPUs (Intel Xeon).", "r²SCAN single point (36 atoms, 196 k-points, spin-polarised): 3.0 h on 32 vCPUs (Intel Xeon).", "r²SCAN relaxation, with its SCF unconverged (36 atoms, 196 k-points, spin-polarised): 1.7 h on 16 vCPUs (Intel Xeon).", "r²SCAN relaxation (36 atoms, 196 k-points, spin-polarised, 4 steps): 4.6 h on 32 vCPUs (Intel Xeon).", "r²SCAN relaxation in a fixed cell, 2 runs (36 atoms, 160 k-points, spin-polarised): 2.0 h (4 steps) and 2.3 h (5 steps) on 16 vCPUs (Intel Xeon).", "r²SCAN relaxation in a fixed cell (36 atoms, 160 k-points, spin-polarised, 5 steps): 4.0 h on 32 vCPUs (Intel Xeon).", "r²SCAN relaxation in a fixed cell, with its SCF unconverged, 3 runs (36 atoms, 160 k-points, spin-polarised): 75 min to 2.8 h each on 16 vCPUs (Intel Xeon), summing to 5.4 h.", "r²SCAN relaxation in a fixed cell, out of memory (36 atoms, 160 k-points, spin-polarised): 5 s on 32 vCPUs (Intel Xeon).", "Together these used 592 vCPU-hours."]}}